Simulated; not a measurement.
{"series": "Capture at the (+2/+1) level of Al_Zn in wurtzite ZnO, alone and with a neighbouring defect", "what_changes": "the neighbour", "about": "These values are gathered from the members' own records, and the series may have further members that aren't given here. A pair of members is compared in the methods that have both. The methods disagree on it if two put it in opposite orders, each by more than any stated margin, and it's otherwise too close to tell if one is within that margin. Signs are counted likewise. A percentage is null where the mean size is within the margin. Agreement between methods doesn't show that they're right.", "quantities": [{"quantity": "the level above the valence band, in eV", "methods_and_checks": ["DFT, in supercells of 120 to 224 sites, with the screened hybrid HSE06, r²SCAN with 1/ε∞ of exact exchange (DD-r²SCAN), the middle-range hybrid HISS and plain r²SCAN. Each has its own band edges and its own curves, along the line between the two charges' minima. A small v is a vacancy. HSE06's levels passed their lab check, missing 55 measured ones, mostly in Si, Ge and GaN, by 0.13 eV on average (10% of the gap), while HISS's and r²SCAN's failed it. HSE06's differences within a host missed by 0.14 eV, nearly their own mean size, its only three in oxides were about 0.4 eV too shallow, and no gate oxide or silicon nitride was checked."], "members": [{"member": "Al_Zn–v_O", "note": "+2 is never the stable charge. Its own record has further notes.", "HSE06": 1.44, "DD-r²SCAN": 1.97, "HISS": 2.09, "r²SCAN": 0.44}, {"member": "Al_Zn–Sn_Zn", "note": "+2 is never the stable charge. Its own record has further notes.", "HSE06": 1.91, "DD-r²SCAN": 2.37, "HISS": 2.47, "r²SCAN": 0.98}], "agreement": {"margin": 0.03, "all methods": {"on_each_member's_sign": {"agree": 2, "disagree": 0}, "on_each_pair's_order": {"agree": 1, "disagree": 0}}, "DD-r²SCAN against HSE06": {"on_each_member's_sign": {"agree": 2, "disagree": 0}, "on_each_pair's_order": {"agree": 1, "disagree": 0}, "mean_difference": 0.495, "mean_absolute_difference_as_percent_of_the_mean_size": 29.6, "mean_absolute_difference_in_changes_between_members_as_percent_of_their_mean_size": 14.9}, "HISS against HSE06": {"on_each_member's_sign": {"agree": 2, "disagree": 0}, "on_each_pair's_order": {"agree": 1, "disagree": 0}, "mean_difference": 0.605, "mean_absolute_difference_as_percent_of_the_mean_size": 36.1, "mean_absolute_difference_in_changes_between_members_as_percent_of_their_mean_size": 19.1}, "r²SCAN against HSE06": {"on_each_member's_sign": {"agree": 2, "disagree": 0}, "on_each_pair's_order": {"agree": 1, "disagree": 0}, "mean_difference": -0.965, "mean_absolute_difference_as_percent_of_the_mean_size": 57.6, "mean_absolute_difference_in_changes_between_members_as_percent_of_their_mean_size": 14.9}}}, {"quantity": "the mean of the two charges' relaxation energies, in eV", "methods_and_checks": ["DFT, in supercells of 120 to 224 sites, with the screened hybrid HSE06, r²SCAN with 1/ε∞ of exact exchange (DD-r²SCAN), the middle-range hybrid HISS and plain r²SCAN. Each has its own band edges and its own curves, along the line between the two charges' minima. A small v is a vacancy. These missed their lab check: 20 in HSE06, mostly in GaN, were too large by 0.17 eV on average (53% of their mean), as an offset and not a factor, though changes within a host were good to 28%."], "members": [{"member": "Al_Zn–v_O", "note": "+2 is never the stable charge. Its own record has further notes.", "HSE06": 0.99, "DD-r²SCAN": 1.07, "HISS": 1.17, "r²SCAN": 0.83}, {"member": "Al_Zn–Sn_Zn", "note": "+2 is never the stable charge. Its own record has further notes. HSE06's, DD-r²SCAN's and r²SCAN's rest on an extended curve.", "HSE06": 0.77, "DD-r²SCAN": 0.88, "HISS": 1.0}]}, {"quantity": "the classical barrier to capturing an electron, in eV, where the level is in the gap and the curves give one under 2.5", "methods_and_checks": ["DFT, in supercells of 120 to 224 sites, with the screened hybrid HSE06, r²SCAN with 1/ε∞ of exact exchange (DD-r²SCAN), the middle-range hybrid HISS and plain r²SCAN. Each has its own band edges and its own curves, along the line between the two charges' minima. A small v is a vacancy. These missed their lab check: half of 16 in HSE06 were 0.12 to 2.3 eV where the measured activation energy is under 0.09, so a high one doesn't show that the real capture is slow."], "members": [{"member": "Al_Zn–v_O", "note": "+2 is never the stable charge. Its own record has further notes. HSE06's, DD-r²SCAN's and HISS's rest on an extended curve.", "HSE06": 0.01, "DD-r²SCAN": 0.05, "HISS": 0.03, "r²SCAN": 0.0}, {"member": "Al_Zn–Sn_Zn", "note": "+2 is never the stable charge. Its own record has further notes. HSE06's, DD-r²SCAN's, HISS's and r²SCAN's rest on an extended curve.", "HSE06": 0.0, "DD-r²SCAN": 0.04, "HISS": 0.03, "r²SCAN": 0.03}], "agreement": {"margin": 0.03, "all methods": {"on_each_member's_sign": {"agree": 0, "disagree": 0, "too_close_to_tell": 2}, "on_each_pair's_order": {"agree": 0, "disagree": 0, "too_close_to_tell": 1}}, "DD-r²SCAN against HSE06": {"on_each_member's_sign": {"agree": 0, "disagree": 0, "too_close_to_tell": 2}, "on_each_pair's_order": {"agree": 0, "disagree": 0, "too_close_to_tell": 1}, "mean_difference": 0.04, "mean_absolute_difference_as_percent_of_the_mean_size": null, "mean_absolute_difference_in_changes_between_members_as_percent_of_their_mean_size": null}, "HISS against HSE06": {"on_each_member's_sign": {"agree": 0, "disagree": 0, "too_close_to_tell": 2}, "on_each_pair's_order": {"agree": 0, "disagree": 0, "too_close_to_tell": 1}, "mean_difference": 0.025, "mean_absolute_difference_as_percent_of_the_mean_size": null, "mean_absolute_difference_in_changes_between_members_as_percent_of_their_mean_size": null}, "r²SCAN against HSE06": {"on_each_member's_sign": {"agree": 0, "disagree": 0, "too_close_to_tell": 2}, "on_each_pair's_order": {"agree": 0, "disagree": 0, "too_close_to_tell": 1}, "mean_difference": 0.01, "mean_absolute_difference_as_percent_of_the_mean_size": null, "mean_absolute_difference_in_changes_between_members_as_percent_of_their_mean_size": null}}}, {"quantity": "the classical barrier to capturing a hole, in eV, where the level is in the gap and the curves give one under 2.5", "methods_and_checks": ["DFT, in supercells of 120 to 224 sites, with the screened hybrid HSE06, r²SCAN with 1/ε∞ of exact exchange (DD-r²SCAN), the middle-range hybrid HISS and plain r²SCAN. Each has its own band edges and its own curves, along the line between the two charges' minima. A small v is a vacancy. These missed their lab check: half of 16 in HSE06 were 0.12 to 2.3 eV where the measured activation energy is under 0.09, so a high one doesn't show that the real capture is slow."], "members": [{"member": "Al_Zn–v_O", "note": "+2 is never the stable charge. Its own record has further notes.", "HSE06": 0.05, "r²SCAN": 0.06}, {"member": "Al_Zn–Sn_Zn", "note": "+2 is never the stable charge. Its own record has further notes.", "r²SCAN": 0.02}]}]}